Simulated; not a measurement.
{"formula": "Ca2LaMoO6", "space_group": "P-1", "property": "refractive index and optical absorption", "method": {"name": "r²SCAN+U by independent particles, moved to HSE06's gap, without excitons, local fields, phonons or spin–orbit coupling", "program": "dft", "known_error": "We have no test on magnets, and in our tests on 54 other crystals with direct gaps over 1.2 eV, it missed the refractive index measured below the gap by 3% on average."}, "notes": ["In a magnet one shift for all transitions is crude, and those within an ion's own shell, which colour many such crystals, are missing. r²SCAN+U misplaces the f levels of La, so the transitions from or to them are unreliable.", "The onsets share the error of HSE06's gap. In our one test on a magnet of a 4d or 5d metal HSE06's gap was about 2 eV wider than the measured one, and in 44 magnetic insulators of 3d metals it missed by 0.7 eV on average.", "The remaining notes are on the crystal's structure and ground state.", "The gap in r²SCAN+U may be too narrow, but a U on Mo or W can also open a gap in a crystal that is really a metal.", "r²SCAN+U can choose the wrong magnetic order, or give one to a crystal that really has none.", "A U can give moments to a compound with one d electron that really has none, as it does the metal SrVO₃, and VO₂, whose ions really pair."], "caution": "Some of these results are doubtful; see the notes after them.", "structure": {"cell": {"a": 5.597, "b": 5.608, "c": 6.354, "alpha": 90.33, "beta": 115.72, "gamma": 119.41}, "sites": [["Ca", "2i", 0.4031, 0.1967, 0.6074], ["La", "1a", 0, 0, 0], ["Mo", "1g", 0, 0.5, 0.5], ["O", "2i", 0.0684, 0.2339, 0.6974], ["O", "2i", 0.1265, 0.3834, 0.3039], ["O", "2i", 0.4603, 0.8278, 0.7032]], "relaxed_in": "r²SCAN+U (U = 2.7 eV on Mo)", "starting_structure": "a calculated one from the Alexandria database"}, "values": {"refractive_index_at_long_wavelengths": 2.09, "electronic_permittivity": 4.39, "refractive_index_at_589_nm": 2.13, "refractive_index_at_589_nm_by_polarisation": {"at 6° from b": 2.03, "at 56° from c": 2.12, "at 34° from a": 2.24}, "birefringence_at_long_wavelengths": 0.07, "birefringence_at_589_nm": 0.203, "abbe_number": null, "onset_of_direct_absorption_at_1_per_μm_eV": 1.82, "onset_above_band_gap_eV": 0.1, "onset_of_direct_absorption_at_10_per_μm_eV": 3.84, "direct_absorption_at_589_nm_per_μm": 1.0, "efficiency_of_an_ideal_solar_cell_0.5_μm_thick_by_direct_absorption_percent": 14.7}, "ground_state": {"method": "r²SCAN+U", "program": "dft", "energy_above_hull_meV_per_atom": 96, "magnetic_order": "antiferromagnetic"}, "notes_on_the_results": {"notes": ["Every transition is moved up by 0.34 eV, which makes the least direct gap 1.76 eV, as in HSE06. The band gap in HSE06 is 1.72 eV, and without phonons nothing is absorbed between the two.", "The transition across r²SCAN+U's least direct gap is forbidden or nearly so: its Kane energy 2|p|²/m is under 0.01 eV. No transition at that point up to 3.0 eV higher has a mean Kane energy of 1 eV.", "Some polarisation reaches 1 per μm at 1.79 eV, and each has done so by 2.35 eV. But they don't all reach it at once until 3.63 eV.", "Up to 9 eV, the mean ε₂, smoothed by 0.1 eV, has 6 peaks, of which the lowest in energy and the most prominent are 0.34 at 1.9 eV, 4.0 at 4.6 eV, 4.0 at 6.8 eV and 5.1 at 8.0 eV.", "Light of 589 nm lies above the direct gap, so the index there is the real part of a complex one, which we haven't tested and which can change fast with the wavelength. The mean index rises by 0.0228 from 656 to 486 nm, for an Abbe number of 49.5, which doesn't count, since the crystal absorbs at or near those wavelengths.", "Sunlight (AM1.5G) offers 21.8 mA/cm² above the band gap of 1.72 eV, of which a film 500 nm thick on a mirror, with no reflection at its front, absorbs 11.4. With only the radiative loss of a perfect absorber with that gap, a film's efficiency would be 14.7%.", "HSE06 can hold up moments and open a false gap in a compound of a 4d or 5d metal that is really a metal, as many ruthenates and molybdates are."]}, "run_times": {"this_property": ["HSE06 single point with band energies, 2 runs (20 atoms, 24 k-points, bands at 6 k-points, spin-polarised): 46 to 50 s each on 16 vCPUs (AMD EPYC).", "PBEsol+U single point, 2 runs (20 atoms, 12 k-points, spin-polarised): 11 s each on 4 vCPUs (AMD EPYC).", "PBEsol+U search for the lowest filling of the orbitals (20 atoms, 12 k-points, spin-polarised, light settings): 2.1 min on 4 vCPUs (AMD EPYC).", "r²SCAN+U single point with independent-particle optics (20 atoms, 162 k-points, 198 bands, k·p interpolation between the k-points, spin-polarised): 2.1 min on 16 vCPUs (AMD EPYC).", "r²SCAN+U single point with independent-particle optics (20 atoms, 162 k-points, 1 k-point for the optics, 81 empty bands, spin-polarised): 2.0 min on 16 vCPUs (AMD EPYC).", "Together these used 1.7 vCPU-hours."]}}